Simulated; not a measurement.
{"formula": "Bi2MgO6", "space_group": "P4_2/mnm", "property": "doping limits", "method": {"name": "r²SCAN supercells of the charged native defects, at one k-point, corrected for their size, and set against HSE06's band edges", "program": "VASP 6.6.1, with our DFT code for the band edges and the permittivity, and pydefect 0.10.1 for the correction", "known_error": "Where two crystals' limits differed by 0.75 eV or more, the one with the lower value had reached the higher measured carrier density in 26 of 26 p-type pairs, mostly against three oxides, and 36 of 47 n-type ones, and in wide gaps the limits can be too hopeful by 0.7 eV or more."}, "notes": ["A limit is the Fermi level at which the first of these native defects costs nothing, and says nothing of whether a dopant dissolves or is shallow.", "The values leave out spin–orbit coupling.", "The remaining notes are on the crystal's structure and ground state.", "The ground state's two gaps alone don't show whether spin–orbit coupling has inverted the bands."], "caution": "The crystal's structure or ground state is in some doubt; see the notes after the results.", "structure": {"cell": {"a": 4.843, "c": 9.762}, "sites": [["Bi", "4e", 0, 0, 0.333], ["Mg", "2a", 0, 0, 0], ["O", "4f", 0.3035, 0.3035, 0], ["O", "8j", 0.3075, 0.3075, 0.3344]], "relaxed_in": "r²SCAN", "starting_structure": "a calculated one from the Materials Project"}, "values": {"host_band_gap_eV": 1.04, "p_type_limit_above_valence_band_eV": 1.08, "n_type_limit_below_conduction_band_eV": -1.68, "growth_for_these_limits": "the only one that competing phases leave"}, "ground_state": {"method": "r²SCAN", "program": "our DFT code", "energy_above_hull_meV_per_atom": 14, "magnetic_order": "none"}, "notes_on_the_results": {"notes": ["The limits are from vacancies of Bi, Mg and O; interstitial Bi, Mg and O; the antisites O on Mg, O on Bi, Mg on O, Bi on O, Bi on Mg and Mg on Bi. Net charges are in brackets, with any spin. With its electrons paired, each is taken at its usual charges, or, if it has none, at growing charges of both signs, up to one that is too great for it, and beyond 4 only as far as its ions' full charges lead. Unpaired electrons are tried where one of those states has a level for them. A listed state needn't be the defect's stable one anywhere in the gap, and at a high charge may include carriers that the host traps beside it. The supercell has 72 atoms, and its images lie 9.7 Å apart. There, at one mean-value k-point, away from Γ, VASP relaxed 87 defect structures with PBEsol, and then, with r²SCAN, each defect's best at each charge that it held. A relaxation stops, often at its first step in the second functional, once it is predicted to gain under 4 meV more in the first or 8 meV in the second, and that gain is counted. One that runs out of steps may have up to 50 meV left. The size correction (after Kumagai and Oba) uses a static permittivity of 12.0 to 16.0 by axis, from our DFT code's perturbation theory with r²SCAN. That functional gives this crystal a direct gap of only 0.10 eV, so the permittivity is a rough one, from a coarse k-mesh that avoids the points of high symmetry.", "Aligned by the mean electrostatic potential, HSE06's valence-band top lies 0.90 eV below r²SCAN's, and its conduction-band bottom 0.11 eV above r²SCAN's, whose gap is 0.03 eV with the supercell's settings. Since its bands meet or nearly do, r²SCAN's edges needn't be the same states as HSE06's, so whatever rests on them is rough. The chemical potentials are bounded by the crystal's competing phases, calculated in our DFT code with r²SCAN at 0 K, and by O₂ at 1000 K and 1 bar, with free energies from CODATA and the NIST-JANAF tables. Any lower form of its own formula is ignored. These energies put the crystal 11 meV per atom above its competing phases of other formulas, which is within the functional's error, so it is taken as level with them, which narrows the chemical potentials' range or fixes them.", "p-type limit: 1.08 eV, counted from the valence-band top into the gap. With the Fermi level there, Bi on Mg (2+, spin 1/2) costs nothing. This is with chemical potentials, counted from the elements at 0 K, of −3.30 eV for Bi, −5.98 eV for Mg and 0.00 eV for O, in equilibrium with solid BiO₂ from the Materials Project and solid Bi₂Mg₄O₉ from Alexandria. By these energies the crystal can't form from O₂ at 1000 K and 1 bar (−1.10 eV for O). The limit depends on how stable solid Bi₂Mg₄O₉ really is, for which only a predicted structure was used.", "In that growth, with the Fermi level at the valence-band top, the formation energies, in the order in which the donors would pin it, are −2.16 eV for Bi on Mg (2+, spin 1/2), −2.11 eV for interstitial Mg (2+), −0.89 eV for Bi on Mg (+), −2.76 eV for Bi on O (5+), −1.02 eV for the O vacancy (2+), −1.82 eV for Mg on O (4+), −1.36 eV for interstitial Bi (5+), −0.45 eV for Mg on O (3+, spin 1/2), −0.56 eV for interstitial Bi (4+, spin 1/2), −0.34 eV for Bi on O (4+, spin 1/2), −0.05 eV for interstitial Bi (3+), 0.84 eV for Bi on O (3+, spin 1), 0.28 eV for the O vacancy (+, spin 1/2), 0.63 eV for Mg on O (2+), 2.08 eV for Bi on O (2+, spin 1/2), 3.07 eV for O on Mg (2+), 3.27 eV for Bi on O (+), 3.46 eV for O on Mg (+, spin 1/2) and 5.50 eV for O on Bi (+, spin 1). Bi on Mg (2+, spin 1/2) has 6 O at 2.12 Å, where Mg had 6 O at 2.08 Å.", "n-type limit: −1.68 eV, counted from the conduction-band bottom into the gap, and so inside the band. Only with the Fermi level there would Mg on Bi (3−) cost nothing. This is in the same growth. The limit depends on how stable solid Bi₂Mg₄O₉ really is, for which only a predicted structure was used.", "In that growth, with the Fermi level at the conduction-band bottom, the formation energies, in the order in which the acceptors would pin it, are 5.05 eV for Mg on Bi (3−), 4.25 eV for Mg on Bi (2−, spin 1/2), 5.02 eV for the Mg vacancy (2−), 12.91 eV for the Bi vacancy (5−), 11.50 eV for the Bi vacancy (4−, spin 1/2), 9.36 eV for O on Bi (3−), 8.13 eV for O on Bi (2−, spin 1/2), 5.87 eV for the Mg vacancy (−, spin 1/2) and 7.35 eV for O on Bi (−, spin 1). Where a defect costs more at a greater charge, by these energies it never takes that charge with the Fermi level in the gap. Mg on Bi (3−) has 6 O at 2.09 Å, where Bi had 6 O at 2.11 Å.", "O on Mg (4+), O on Mg (3+), O on Bi (3+), O on Bi (2+), Bi on O (7+), Bi on O (6+) and Bi on Mg (3+) are left out, since each doesn't hold that charge here, and takes electrons from the valence band or from distant atoms. Interstitial O (2−), interstitial O (−), O on Mg (2−), O on Mg (−), O on Bi (5−), O on Bi (4−), Mg on O (2−), Mg on O (−) and Bi on O (−) are left out, since each doesn't hold that charge here, and gives electrons to the conduction band or to distant atoms. Whether a defect holds a charge was tested only in PBEsol or r²SCAN, so a state that is left out might be held with the Fermi level between r²SCAN's band edge and HSE06's. The n-type limit lies beyond r²SCAN's own band edge, so such a state could pin the Fermi level sooner. A hole or an electron in a wide orbital that is made of a band's own states is taken to move with that band's edge from r²SCAN to HSE06. The formation energies above include that change, which is 0.11 eV for the O vacancy (+, spin 1/2), 0.22 eV for interstitial Bi (3+), 0.11 eV for interstitial Bi (4+, spin 1/2), 0.22 eV for Mg on O (2+), 0.11 eV for Mg on O (3+, spin 1/2), 0.11 eV for Bi on O (3+, spin 1), 0.11 eV for Bi on O (2+, spin 1/2), 0.22 eV for Bi on Mg (+), 0.11 eV for Bi on Mg (2+, spin 1/2) and 0.90 eV for the Mg vacancy (−, spin 1/2). Far inside a band, a charge state that wasn't calculated can form first. So may one that the defect doesn't hold at the band's edge. Such a limit can therefore be too hopeful, by up to about 1 eV.", "The remaining notes are on the crystal's structure and ground state.", "In r²SCAN, a gap as narrow as this crystal's is often half the real one, or less."]}, "run_times": {"this_property": ["Our DFT code, HSE06 single point (18 atoms, 64 k-points): 32 s on 16 vCPUs (AMD EPYC).", "Our DFT code, r²SCAN single point with band energies (18 atoms, 72 k-points, bands at 4 k-points): 19 s on 4 vCPUs (Intel Xeon).", "Our DFT code, r²SCAN DFPT permittivity and Born charges with their ground state (18 atoms, 75 k-points): 2.5 min on 16 vCPUs (AMD EPYC).", "Our DFT code, r²SCAN DFPT Γ-point phonons with their ground state (18 atoms, 75 k-points): 15 min on 16 vCPUs (AMD EPYC).", "pydefect, finite-size charge corrections, 119 runs: 2 to 4 s each on 4 vCPUs, summing to 5.1 min.", "Its runs, timed or not, include those on the perfect crystal, and any on an element, but not those behind its hull of competing phases."]}}